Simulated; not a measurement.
{"formula": "MnAu7", "space_group": "I4/mmm", "property": "band gap", "method": {"name": "HSE06, without phonons or spin–orbit coupling", "program": "dft", "known_error": "In our tests HSE06 closed several narrow gaps, of up to 0.3 eV, and an optical one of 0.75 eV. A zero can also be false where the real crystal has a lower symmetry."}, "notes": ["The remaining notes are on the crystal's structure and ground state.", "r²SCAN can give a metal moments that are too large, or that the real one lacks, and can choose the wrong order."], "caution": "The crystal's structure or ground state is in some doubt; see the notes after the results.", "structure": {"cell": {"a": 4.104, "c": 16.403}, "sites": [["Mn", "2a", 0, 0, 0], ["Au", "2b", 0, 0, 0.5], ["Au", "4e", 0, 0, 0.2519], ["Au", "8g", 0, 0.5, 0.1215]], "relaxed_in": "r²SCAN", "starting_structure": "a calculated one from the Alexandria database"}, "values": {"band_gap_eV": 0.0}, "ground_state": {"method": "r²SCAN", "program": "dft", "energy_above_hull_meV_per_atom": 7, "band_gap_eV": 0.0, "band_gap_with_spin_orbit_eV": 0.0, "magnetic_order": "ferromagnetic", "kind_of_order_is_decided_in_this_method": false}, "notes_on_the_results": {"notes": ["Neither spin has a gap at the Fermi level in HSE06.", "The remaining notes are on the crystal's structure and ground state.", "The magnetic order is undecided, since the lowest states are too close to rank with confidence."]}, "run_times": {"this_property": ["HSE06 single point with band energies (8 atoms, 147 k-points, bands at 8 k-points, spin-polarised): 49 s on 16 vCPUs (AMD EPYC).", "HSE06 single point (8 atoms, 147 k-points, spin-polarised): 27 s on 16 vCPUs (AMD EPYC).", "Together these used 20 vCPU-minutes."]}}